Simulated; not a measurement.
{"subject": "a clean grain boundary", "material": "Nb (bcc)", "boundary": "Σ19 (116)[1-10] symmetric tilt boundary", "method": "Plane-wave PAW DFT in our DFT code, at 0 K, without vibrations or spin–orbit coupling. The cell is a periodic bicrystal of 46 atoms, with two equivalent boundaries about 12 Å apart. r²SCAN relaxed its atoms (to 0.01 eV/Å, from a shaken start in place of the program's test for saddles) and its third vector, with the other two held at r²SCAN's bulk lattice. The boundary's energy is the bicrystal's excess over the perfect crystal, on the same k-points in the plane. The work of separation is the energy to part one boundary into two faces in the same repeat, so it has no plastic work and no larger reconstruction. The faces are as the cut leaves them, and may keep part of the boundary. r²SCAN relaxed the faces on a coarser mesh, and their energy is on the bicrystal's. The values in PBEsol and RPBE are single points on r²SCAN's structures, scaled evenly to each method's own bulk volume. The bicrystal's mesh has 96 k-points, a Gaussian smearing of 0.15 eV is extrapolated to none, and the smooth cutoff's middle is 450 eV in r²SCAN, 450 eV in PBEsol and 450 eV in RPBE. The search for lower electronic states was on for these energies.", "search": "Potentials only proposed the structures. 1,536 trials, many with annealing, varied the grains' slide and the boundary's number of atoms, in repeats of up to 2 coincidence cells. Most ran on the learned potential NEP89, and the learned potential PET-MAD ranked the best. The first two searches, which were independent, ended on the same energy. r²SCAN relaxed 3 candidates, and this is the lowest that ended soundly, or the simplest within 0.003 J/m² plus 0.7% of it. The cut is the weakest that the potential found among 33 flat and wavy ones.", "lab_check": "This sort missed its lab check, of clean boundaries in metals. The median of three of our higher-energy boundaries stood for a polycrystal. The energies were measured hot, and ours are at 0 K. Works of separation are unchecked.", "our_tests": "These are of samples from all our crystals. Of 62 boundaries searched again, about three times as long and from other seeds, 4 fell by 3 to 5% in energy and no other by over 1%. In 30, grains 1.7 times as thick changed the energy by 1.3% on average (at most 6.5%), and the excess volume by 0.03 Å (10% of its mean). Relaxing 13 again, with no symmetry and the program's own tolerances and test for saddles, left 12 within 0.5%, while one grain of the other transformed. On six, VASP's r²SCAN was within 3% of our DFT code's in the work of separation, and in the energy within 4%, or 0.003 J/m² for a twin of 0.02.", "geometry": {"relation": "The upper grain is the lower one turned by 180° about the boundary's normal.", "disorientation_deg": 26.5, "lower_grain's_directions": {"x": "[1-10]", "y": "[33-1]"}, "r²SCAN_lattice_constants_A": [3.303, 3.303, 3.303], "in_series": ["symmetric tilt about [1-10], at 26.5° (the tilt angle, which is 0° on (001))"]}, "boundary_energy_J_m2": {"r²SCAN": 1.129, "PBEsol": 1.235, "RPBE": 1.096}, "work_of_separation_J_m2": {"r²SCAN": 3.98, "PBEsol": 4.2, "RPBE": 3.39}, "agreement": "The methods agree on the sign of the boundary's energy, and span 12% of r²SCAN's value. The methods agree on the sign of the work of separation, and span 20% of r²SCAN's value.", "r²SCAN_plain_faces": {"about": "r²SCAN relaxed the perfect crystal's slab, 14 Å thick or more and in its smallest repeat, at the flat cut on this plane that the potential found weakest. Where the grains' planes differ, it's the mean of their two slabs. The work to those faces is the work of that cleaving less the boundary's energy.", "work_of_cleaving_the_perfect_crystal_J_m2": 5.09, "work_of_separation_to_those_faces_J_m2": 3.96}, "r²SCAN_form": {"about": "A bond joins atoms within 3.99 Å. An atom is disturbed if its nearest shells, of twelve or more atoms, lie, as a root mean square, over a tenth of the shortest bond from their places in either grain. A hole's radius is the distance from its middle to the nearest nucleus. Counts are for one boundary.", "excess_volume_A3_per_A2": 0.09, "repeat_in_coincidence_cells": 1, "repeat's_area_A2": 33.6, "the_boundary's_plane_is": "no mirror or glide plane", "disturbed_atoms_per_nm2": 29.7, "net_bonds_missing_per_nm2": 3.0, "bonds_cut_in_separation_per_nm2": 59.5, "shortest_distances_A": {"bicrystal": {"Nb–Nb": 2.5}, "bulk": {"Nb–Nb": 2.86}}, "roomiest_hole's_radius_A": {"bicrystal": 2.14, "bulk": 1.85}}, "r²SCAN_sites": {"about": "The 12 most disturbed of the boundary's unlike sites, and then the bulk's.", "columns": ["element", "height_over_the_boundary_A", "in_each_repeat", "bonds", "shortest_bond_A", "mean_bond_A", "voronoi_volume_A3", "bader_charge_e"], "rows": [["Nb", -0.13, 1, 12, 2.56, 2.93, 16.8, -0.19], ["Nb", 0.71, 1, 13, 2.5, 3.07, 18.2, -0.13], ["Nb", -0.87, 1, 14, 2.5, 3.13, 18.7, -0.04], ["Nb", -0.18, 1, 14, 2.76, 3.12, 19.5, 0.1], ["Nb", 1.42, 1, 14, 2.56, 3.06, 17.6, -0.03], ["Nb", -1.63, 1, 14, 2.56, 3.05, 17.7, -0.01], ["Nb", 1.72, 1, 15, 2.73, 3.17, 19.1, 0.03], ["Nb", 2.3, 1, 14, 2.55, 3.09, 18.6, 0.02], ["Nb", -2.01, 1, 14, 2.7, 3.09, 18.5, 0.0], ["Nb", -2.49, 1, 14, 2.62, 3.08, 18.6, 0.03], ["Nb", 2.97, 1, 14, 2.67, 3.05, 18.0, 0.03], ["Nb", 3.42, 1, 14, 2.77, 3.07, 18.1, -0.01], ["Nb", "bulk", null, 14, 2.86, 3.05, 18.0, 0.0]]}, "r²SCAN_other_forms": [{"repeat_in_coincidence_cells": 1, "boundary_energy_J_m2": 1.286, "excess_volume_A3_per_A2": 0.11}], "r²SCAN_structure": {"about": "The relaxed bicrystal, in Cartesian Å. One boundary lies at z = 12.41, and the other at about 0.", "cell": [[4.672, 0.0, 0.0], [0.0, 7.2, 0.0], [0.0, 0.0, 24.823]], "atoms": ["Nb 3.62 6.12 0.71", "Nb 2.03 1.16 1.42", "Nb 4.39 3.44 1.72", "Nb 1.69 5.66 2.30", "Nb 4.17 0.79 2.97", "Nb 1.88 3.08 3.42", "Nb 4.14 5.31 3.89", "Nb 1.80 0.42 4.52", "Nb 4.14 2.71 5.03", "Nb 1.81 4.95 5.51", "Nb 4.14 0.04 6.10", "Nb 1.81 2.31 6.66", "Nb 4.14 4.56 7.14", "Nb 1.80 6.86 7.68", "Nb 4.16 1.95 8.30", "Nb 1.87 4.18 8.75", "Nb 4.18 6.49 9.23", "Nb 1.77 1.62 9.92", "Nb 4.34 3.83 10.40", "Nb 2.02 6.14 10.78", "Nb 3.79 1.20 11.54", "Nb 2.28 3.66 12.23", "Nb 4.66 5.74 12.28", "Nb 1.05 1.08 13.12", "Nb 2.64 6.04 13.83", "Nb 0.28 3.76 14.13", "Nb 2.98 1.54 14.71", "Nb 0.50 6.41 15.38", "Nb 2.79 4.12 15.83", "Nb 0.54 1.89 16.30", "Nb 2.88 6.78 16.93", "Nb 0.53 4.49 17.44", "Nb 2.87 2.25 17.93", "Nb 0.54 7.16 18.51", "Nb 2.87 4.89 19.07", "Nb 0.53 2.64 19.55", "Nb 2.87 0.34 20.09", "Nb 0.51 5.25 20.72", "Nb 2.80 3.02 21.16", "Nb 0.49 0.71 21.64", "Nb 2.91 5.58 22.33", "Nb 0.33 3.37 22.81", "Nb 2.65 1.06 23.19", "Nb 0.88 6.00 23.95", "Nb 2.39 3.54 24.65", "Nb 0.01 1.46 24.69"]}, "run_times": ["search for the boundary's low forms, on the learned potential NEP89 (in LAMMPS) and the learned potential PET-MAD, 2 runs: 272 to 314 s each on 16 vCPUs (AMD EPYC, Intel Xeon).", "r²SCAN relaxation of the bulk, in our DFT code (1 atoms): 16 s on 16 vCPUs (AMD EPYC).", "r²SCAN relaxation of one form of the boundary, with single points of it and of the perfect crystal, in our DFT code, 3 runs (46 to 48 atoms): 312 to 402 s each on 16 vCPUs (AMD EPYC 9755, Intel Xeon 6975P-C).", "r²SCAN single points of the bicrystal and the perfect crystal, in our DFT code, 2 runs (46 atoms): 284 to 488 s each on 16 vCPUs (AMD EPYC, Intel Xeon).", "search for the weakest cut, on the learned potential PET-MAD (46 atoms): 40 s on 16 vCPUs (AMD EPYC).", "r²SCAN relaxation and single point of the cleaved cell, in our DFT code, 2 runs (27 to 46 atoms): 171 to 745 s each on 16 vCPUs (AMD EPYC, AMD EPYC 9R45).", "PBEsol relaxation of the bulk, in our DFT code (1 atoms): 12 s on 16 vCPUs (AMD EPYC).", "PBEsol single points of the bicrystal and the perfect crystal, in our DFT code (46 atoms): 256 s on 16 vCPUs (Intel Xeon 6975P-C).", "PBEsol single point of the cleaved cell, in our DFT code (46 atoms): 805 s on 16 vCPUs (Intel Xeon).", "RPBE relaxation of the bulk, in our DFT code (1 atoms): 12 s on 16 vCPUs (AMD EPYC).", "RPBE single points of the bicrystal and the perfect crystal, in our DFT code (46 atoms): 559 s on 16 vCPUs (Intel Xeon).", "RPBE single point of the cleaved cell, in our DFT code (46 atoms): 653 s on 16 vCPUs (Intel Xeon).", "search for the perfect crystal's weakest flat cut, on the learned potential PET-MAD (27 atoms): 24 s on 8 vCPUs (AMD EPYC)."]}